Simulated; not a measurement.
{"formula": "TiRu", "space_group": "Pm-3m", "property": "relaxed structure and ground state", "method": {"name": "PBE", "program": "dft", "in_general": "The crystal is relaxed with density functional theory in a plane-wave PAW code, using PBE, a GGA functional, with spin. DFT starts from a learned potential's guess (PET-MAD or PET-OMat) where that lies near the starting structure, and from the starting structure too where the guess goes far. A few collinear magnetic orders are tried wherever a moment survives, and the relaxation keeps the starting symmetry unless such an order lowers it. All this is at 0 K, for perfectly ordered crystals, without zero-point energy, spin–orbit coupling, a Hubbard U or long-range dispersion forces."}, "structure": {"cell": {"a": 3.081}, "sites": [["Ti", "1a", 0, 0, 0], ["Ru", "1b", 0.5, 0.5, 0.5]], "relaxed_in": "PBE", "starting_structure": "a measured one from the Crystallography Open Database", "before_relaxation": {"space_group": "Pm-3m", "cell": {"a": 3.07}, "sites": [["Ti", "1a", 0, 0, 0], ["Ru", "1b", 0.5, 0.5, 0.5]]}}, "values": {"volume_Å3_per_atom": 14.63, "density_g_per_cm3": 8.45, "formation_energy_eV_per_atom": -0.751, "band_gap_eV": 0.0, "magnetic_order": "none"}, "measured": ["Measured at an unlisted temperature: a = 3.070 Å (Russian Metallurgy, page 155, 1973; COD 1537946). The relaxed volume is 1.1% larger."], "notes_on_the_results": {"notes": ["Relaxed TiRu: space group Pm-3m, 2 atoms in the primitive cell, 14.63 Å³ per atom, 8.45 g/cm³", "Neighbours: Ti has 8 Ru at 2.67 Å and 6 Ti at 3.08 Å. Ru has 8 Ti at 2.67 Å and 6 Ru at 3.08 Å.", "Formation energy: −0.751 eV per atom, from hcp Ti (space group P6_3/mmc) and hcp Ru (space group P6_3/mmc).", "Magnetism: no moments. No lower state came from starting with parallel spins.", "Band gap (PBE): none, so it is a metal. Its electrons could fill whole bands, but these overlap the next by at least 1.60 eV. The density of states at the Fermi level, averaged over about 0.1 eV, is 0.26 per eV per atom."]}, "run_times": {"this_calculation": ["PBE single point, 4 runs (2 atoms): from 2 s (2,048 k-points, light settings) to 3 s (2,048 k-points, spin-polarised, light settings) on 4 vCPUs (Intel Xeon), summing to 11 s.", "PBE relaxation, 2 runs (2 atoms, 4 steps): 4 s (3,456 k-points) and 5 s (6,750 k-points) on 4 vCPUs (Intel Xeon).", "PBE single point with band energies (2 atoms, 1,458 k-points, bands at 231 k-points): 3 s on 4 vCPUs (Intel Xeon).", "Together these used 92 vCPU-seconds."]}}